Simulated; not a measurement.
{"formula": "WAlB", "space_group": "Cmcm", "property": "Seebeck coefficient against doping and temperature", "of": {"carriers": "holes"}, "method": {"name": "Boltzmann equation at a constant relaxation time, on r²SCAN's bands with spin–orbit coupling", "program": "The DFT code and BoltzTraP2 26.3.1", "known_error": "In our tests on six undoped semimetals at 300 K, it had the wrong sign in four, and missed the measured coefficients by 9 to 177 μV/K. In later tests with the DFT code on ScAs and WSi₂, whose bands overlap by over 1 eV, it had the right signs, and missed their small coefficients by up to 7 μV/K. Our only test on a doped crystal whose bands overlap by over 0.1 eV in r²SCAN was Cu₃SbSe₄, which is really a semiconductor, and there it missed measured coefficients by up to 340 μV/K."}, "notes": ["Each mass is that of one parabolic band with as many holes and the same conductivity or Seebeck coefficient. Those are of the holes alone, and count the undoped crystal's own among them.", "The values without an axis are for grains of all orientations side by side.", "While one sign of carrier conducts, the coefficient depends on how the relaxation time changes with energy, and not on its length. The second set of values has scattering in proportion to the density of states, which in doped crystals missed measurements by more, nearly always falling short, and sometimes had the wrong sign. Among undoped semimetals it had the measured sign in CoSi, NbP, NbAs, TaAs and ScAs, but on r²SCAN's bands not in Fe₂VAl.", "Doping only moves the Fermi level in the static crystal's bands, which is crude at 10²¹ per cm³. Phonon drag and polarons are left out, and whether the crystal can be so doped or so heated isn't calculated."], "caution": "Some of these results are doubtful; see the notes after them.", "structure": {"cell": {"a": 3.203, "b": 13.916, "c": 3.105}, "sites": [["W", "4c", 0, 0.0902, 0.25], ["Al", "4c", 0, 0.3001, 0.25], ["B", "4c", 0, 0.4655, 0.25]], "relaxed_in": "r²SCAN", "starting_structure": "a calculated one from the Materials Project"}, "values": {"net_doping_per_cm3": [1e+18, 1e+19, 1e+20, 1e+21], "seebeck_coefficient_microvolt_per_K": {"300 K": [-15, -15, -15, -7], "600 K": [-22, -22, -21, -11], "900 K": [-20, -20, -20, -7]}, "seebeck_coefficient_with_scattering_by_density_of_states_microvolt_per_K": {"300 K": [7, 7, 8, 7], "600 K": [10, 10, 10, 11], "900 K": [9, 9, 10, 14]}, "seebeck_coefficient_by_axis_microvolt_per_K": {"a": {"300 K": [-10, -10, -10, -3], "600 K": [-14, -14, -13, -2], "900 K": [-9, -9, -8, 6]}, "b": {"300 K": [-37, -37, -37, -35], "600 K": [-59, -59, -60, -60], "900 K": [-70, -70, -71, -69]}, "c": {"300 K": [-14, -14, -13, -6], "600 K": [-19, -19, -19, -9], "900 K": [-19, -19, -18, -9]}}, "conductivity_over_relaxation_time_1e18_per_ohm_m_s": {"300 K": [200, 200, 200, 180], "600 K": [200, 200, 200, 190], "900 K": [210, 210, 210, 200]}, "conductivity_over_relaxation_time_by_axis_1e18_per_ohm_m_s": {"a": {"300 K": [320, 320, 320, 300], "600 K": [330, 330, 330, 320], "900 K": [350, 350, 350, 340]}, "b": {"300 K": [80, 80, 78, 57], "600 K": [81, 81, 79, 60], "900 K": [82, 82, 80, 65]}, "c": {"300 K": [190, 190, 190, 170], "600 K": [200, 200, 190, 180], "900 K": [200, 200, 200, 190]}}, "undoped_seebeck_coefficient_microvolt_per_K": {"300 K": -15, "600 K": -22, "900 K": -20}, "undoped_seebeck_coefficient_with_scattering_by_density_of_states_microvolt_per_K": {"300 K": 7, "600 K": 10, "900 K": 9}, "undoped_seebeck_coefficient_by_axis_microvolt_per_K": {"a": {"300 K": -10, "600 K": -14, "900 K": -9}, "b": {"300 K": -37, "600 K": -59, "900 K": -70}, "c": {"300 K": -14, "600 K": -19, "900 K": -19}}, "undoped_conductivity_over_relaxation_time_1e18_per_ohm_m_s": {"300 K": 200, "600 K": 200, "900 K": 210}, "undoped_conductivity_over_relaxation_time_by_axis_1e18_per_ohm_m_s": {"a": {"300 K": 320, "600 K": 330, "900 K": 350}, "b": {"300 K": 80, "600 K": 81, "900 K": 82}, "c": {"300 K": 190, "600 K": 200, "900 K": 200}}, "undoped_carriers_of_each_sign_per_cm3": {"300 K": 1.4e+21, "600 K": 1.5e+21, "900 K": 1.7e+21}, "fermi_level_below_the_valence_band_top_eV": {"300 K": [0.75, 0.76, 0.76, 0.82], "600 K": [0.76, 0.76, 0.77, 0.83], "900 K": [0.77, 0.77, 0.78, 0.84]}, "conductivity_mass_in_electron_masses": {"300 K": [0.49, 0.49, 0.49, 0.47], "600 K": [0.48, 0.48, 0.48, 0.47], "900 K": [0.48, 0.48, 0.47, 0.47]}, "seebeck_mass_in_electron_masses": {"300 K": [1.0, 1.0, 1.1, 1.3], "600 K": [1.1, 1.1, 1.1, 1.3], "900 K": [1.1, 1.1, 1.1, 1.3]}, "overlap_of_these_bands_eV": 1.04}, "ground_state": {"method": "r²SCAN", "program": "dft", "energy_above_hull_meV_per_atom": 0, "magnetic_order": "none"}, "notes_on_the_results": {"notes": ["The undoped crystal's own electrons and holes change the coefficient by 10 μV/K or more up to 10²¹ per cm³ at 300 K, up to 10²¹ at 600 K and up to 10²¹ at 900 K, and the second set's often at heavier doping and lower temperature too. Those values, of which some even have their sign reversed, hang on the overlap, and on giving electrons and holes the same relaxation time. r²SCAN can close a real gap. HSE06 gives these bands no gap.", "The bands have an overlap of 1.04 eV, against an overlap of 1.00 eV without spin–orbit coupling. A narrow gap or an overlap can change much with the method, and these results with it.", "Within 0.3 eV of their top, the valence bands have maxima at a point near k = (0.06, 0.01, 0) (2 valleys). Here k is in the reciprocal axes of the conventional cell. Valleys with a barrier of under 15 meV between them count as one.", "BoltzTraP2 interpolated the bands from 620 k-points that symmetry leaves distinct, and misses further points in and around the overlap by about 5 meV.", "If the real crystal has a gap, even HSE06 may leave it too narrow or closed, since the structure was relaxed without one, which can move the bonds that set it.", "The undoped values hang on the overlap, and the coefficient above all on the assumption that electrons and holes have the same relaxation time. At 300, 600 and 900 K the two sets disagree even in its sign, so the bands alone don't settle it.", "No doping that was calculated gives the coefficient the carriers' own sign, so they have no power factor."]}, "run_times": {"this_property": ["r²SCAN+SOC single point with band energies, 3 runs (6 atoms, 720 k-points): from 10 s (bands at 289 k-points) to 14 s (bands at 255 k-points) on 16 vCPUs (AMD EPYC), summing to 35 s.", "BoltzTraP2, band interpolation and Boltzmann transport (6 atoms, 7 bands, 620 irreducible k-points): 8 s on 4 vCPUs (Intel Xeon).", "BoltzTraP2, band interpolation and search for valleys (6 atoms, 7 bands, 620 irreducible k-points): 6 s on 4 vCPUs (Intel Xeon).", "Together these used 10 vCPU-minutes."]}}